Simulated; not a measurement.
{"formula": "CsF", "space_group": "Fm-3m", "property": "an insulator's quasiparticle gap, as photoemission measures it", "method": {"name": "G₀W₀, starting from the crystal as relaxed in r²SCAN", "program": "dft", "settings": {"start": "r²SCAN"}, "as_run": ["G₀W₀ from r²SCAN, by the DFT code, on the structure that r²SCAN relaxed in the DFT code, with the screening's full dependence on frequency and without spin–orbit coupling or phonons."], "by_quantity": ["band gap, least direct gap: G₀W₀ from r²SCAN"], "in_general": "One step of many-body perturbation theory corrects a starting functional's band edges for screened exchange and correlation. Excitons, phonons and spin–orbit coupling, which usually lower absorption edges, are left out. Started from r²SCAN it averaged 0.1 eV above 24 simple solids' measured gaps, and started from HSE06 0.3, scattering by 0.2. From r²SCAN, shallow filled d levels left gaps too narrow, by 1.4 eV in CuCl and 0.5 in ZnO, probably partly because our basis is incomplete. The DFT code calculates the quasiparticle levels. Our own scripts extrapolate them in plane waves and k-points, interpolate the corrections onto the crystal's denser bands, and for heavy atoms may estimate spin–orbit coupling from its effect in r²SCAN.", "caveats": ["Leaving out phonons usually makes such a gap too wide, but G₀W₀ itself can fall short here, and the two errors then partly cancel: against measured gaps with the phonons' narrowing removed, G₀W₀ from r²SCAN was 0.3 eV too narrow in MgO and 0.9 in LiF."]}, "notes": ["G₀W₀ from r²SCAN, by the DFT code, on the structure that r²SCAN relaxed in the DFT code, with the screening's full dependence on frequency and without spin–orbit coupling or phonons."], "values": {"band_gap_by_G₀W₀_from_r²SCAN_in_eV": 9.06, "least_direct_gap_by_G₀W₀_from_r²SCAN_in_eV": 9.45, "excess_of_the_least_direct_gap_over_the_band_gap_by_G₀W₀_from_r²SCAN_in_eV": 0.4}, "structure": {"cell": {"a": 6.012}, "sites": [["Cs", "4a", 0, 0, 0], ["F", "4b", 0.5, 0.5, 0.5]], "relaxed_in": "r²SCAN", "starting_structure": "a measured one from the Crystallography Open Database"}, "notes_on_the_results": {"notes": ["Band gap by G₀W₀: 9.06 eV, indirect, from X to Γ. The least direct gap is 9.45 eV, at X.", "In r²SCAN, G₀W₀'s two edge states lie 6.14 eV apart. With bare exact exchange in place of r²SCAN's exchange and correlation they would lie 16.4 eV apart, so screening takes back 7.4 eV. The quasiparticles' weights Z are 0.79 at the top and 0.89 at the bottom.", "Convergence: 128 k-points, with the screening and the empty bands cut off at 100 eV, give an unconverged 8.34 eV. Extrapolating the mesh, from 64 and 128 points, changes that by −0.01 eV. Extrapolating the basis, by runs with harder PAW files and cutoffs of up to 600 eV on a coarser mesh, changes it by +0.73 eV. The numerical error is about ±0.09 eV, mostly from the basis.", "Leaving out phonons usually makes such a gap too wide, but G₀W₀ itself can fall short here, and the two errors then partly cancel: against measured gaps with the phonons' narrowing removed, G₀W₀ from r²SCAN was 0.3 eV too narrow in MgO and 0.9 in LiF. Spin–orbit coupling changes r²SCAN's gap by under 0.02 eV."], "on_the_method": {"caveats": ["The numerical error is about ±0.09 eV, mostly from the basis."], "uncertainty_of_the_calculation": {"band gap": "0.09 eV"}}}, "run_times": {"this_calculation": ["G₀W₀@r²SCAN quasiparticle energies with their ground state, 6 runs (2 atoms): from 3 s (2×2×2 k-mesh, 131 bands, 100 eV screening cutoff) to 5.7 min (2×2×2 k-mesh, 1,821 bands, 600 eV screening cutoff) on 4 vCPUs (Intel Xeon), summing to 7.5 min.", "r²SCAN+SOC single point with band energies (2 atoms, 6×6×6 k-mesh, with a search for the band edges over many further k-points): 8 s on 4 vCPUs (Intel Xeon).", "Together these used 30 vCPU-minutes."]}}